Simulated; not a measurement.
{"material": "amorphous Y₀.₉B₀.₁O₁.₂₉N₀.₁₄ on 4H-SiC", "family": "amorphous insulators on GaN and silicon carbide", "design": {"channel": "4H-SiC", "host": "Y", "guest": "B", "share": 0.1, "nitrogen": 0.1}, "what": "one periodic stack of amorphous Y₀.₉B₀.₁O₁.₂₉N₀.₁₄ and 4H-SiC(0001), with two interfaces", "formula": "Y35B4C120H24N7O60Si120", "method": "Quenched from the melt with the learned potential PET-MAD, and partly relaxed in r²SCAN with the channel's inner planes held. The barriers use this stack's line-up, HSE06 edges for the channel, and dielectric-dependent PBE0 edges for the vibrating glass. The channel is two mirrored halves, whose backs are capped with hydrogen and face each other across a gap.", "check_against_measurements": {"summary": "Barriers for holes were compared with 18 photoemission values from three groups, mostly of simple oxides on GaN. A change of insulator within one group's values was 0.63 eV off, against 1.03 eV for predicting no change, but among the metal oxides alone it was hardly better than predicting no change. Barriers for electrons failed the same check (1.6 eV off, no better than no change), and oxynitrides, the interface's own dipole and the other properties are unchecked.", "properties": {"barrier for holes": {"bar": "missed, with an error in a change of 0.63 eV, where 0.5 was allowed and predicting no change gives 1.03", "least_change_taken_as_resolved": "0.65 eV"}}, "failed": {"barrier for electrons": "an error in a change of 1.63 eV, against a bar of 0.50 and 1.60 for predicting no change"}}, "known_limit": "Against 12 measured cases on GaN and SiC, ten of this method's conduction edges were within about 0.8 eV, as often high as low. MgO's was about 3 eV too low, and that of an oxide of Al and Ti 1.5 eV too high. So a change in the barrier for electrons between insulators was no better than predicting none.", "caveats": ["By our own rule, a cell is partly crystallised if its cations' strongest Bragg peak is over half a perfect crystal's. Glassy ones have 0.15 to 0.4 of it, and some lie between.", "The hybrid's gaps of these glasses can miss those of real films by about 2 eV either way. Silica's is 9.9 eV against a measured 8.9 (Afanas'ev and Stesmans, 2000), and MgO's barriers on GaN are 2.3 eV for holes and 0.1 for electrons, against a measured 1.2 and 2.8 (Supardan and colleagues, 2019)."], "quench_ps": 13.8, "partly_crystallised": false, "strongest_bragg_peak_of_the_cations": 0.36, "barriers_ev": {"electrons": 0.282, "holes": 1.393}, "r2scan_gap_at_one_k_point_ev": 1.044, "largest_force_left_ev_angstrom": 0.08, "structure_from_learned_potential": {"lattice_angstrom": [[9.228, 5.328, 0.0], [-9.228, 5.328, 0.0], [0.0, 0.0, 45.329]], "sites_fractional": [["Si", 0.003, 0.5024, 0.6035], ["Si", 0.1668, 0.8336, 0.6053], ["Si", 0.0048, 0.001, 0.6057], ["Si", 0.1576, 0.3297, 0.6053], ["Si", 0.3326, 0.6657, 0.606], ["Si", 0.332, 0.1668, 0.6049], ["Si", 0.4952, 0.4974, 0.6076], ["Si", 0.6656, 0.8329, 0.6076], ["Si", 0.4941, 0.999, 0.6067], ["Si", 0.6655, 0.3337, 0.5966], ["Si", 0.8339, 0.67, 0.6038], ["Si", 0.8317, 0.1622, 0.6049], ["C", 0.1682, 0.6684, 0.5907], ["C", 0.3316, 1.0, 0.5908], ["C", 0.1665, 0.1683, 0.5908], ["C", 0.3294, 0.4974, 0.5918], ["C", 0.4995, 0.8343, 0.5921], ["C", 0.4989, 0.334, 0.5908], ["C", 0.6639, 0.665, 0.5919], ["C", 0.8342, 0.998, 0.5916], ["C", 0.6647, 0.1647, 0.5917], ["C", 0.8339, 0.5017, 0.5905], ["C", 0.0011, 0.8336, 0.5906], ["C", 0.9942, 0.3317, 0.5903], ["Si", 0.1679, 0.6674, 0.5492], ["Si", 0.3325, 0.9991, 0.5494], ["Si", 0.1662, 0.1668, 0.5494], ["Si", 0.3328, 0.4999, 0.5499], ["Si", 0.4996, 0.8331, 0.5501], ["Si", 0.499, 0.3338, 0.5485], ["Si", 0.6656, 0.667, 0.5499], ["Si", 0.8337, 0.9992, 0.5498], ["Si", 0.666, 0.1652, 0.5486], ["Si", 0.8338, 0.5009, 0.5481], ["Si", 0.0004, 0.8341, 0.5491], ["Si", 0.9995, 0.3328, 0.549], ["C", 0.1667, 0.5, 0.5353], ["C", 0.3333, 0.8333, 0.5353], ["C", 0.1667, 1.0, 0.5353], ["C", 0.3333, 0.3333, 0.5353], ["C", 0.5, 0.6667, 0.5353], ["C", 0.5, 0.1667, 0.5353], ["C", 0.6667, 0.5, 0.5353], ["C", 0.8333, 0.8333, 0.5353], ["C", 0.6667, 1.0, 0.5353], ["C", 0.8333, 0.3333, 0.5353], ["C", 0.0, 0.6667, 0.5353], ["C", 0.0, 0.1667, 0.5353], ["Si", 0.1667, 0.5, 0.4935], ["Si", 0.3333, 0.8333, 0.4935], ["Si", 0.1667, 1.0, 0.4935], ["Si", 0.3333, 0.3333, 0.4935], ["Si", 0.5, 0.6667, 0.4935], ["Si", 0.5, 0.1667, 0.4935], ["Si", 0.6667, 0.5, 0.4935], ["Si", 0.8333, 0.8333, 0.4935], ["Si", 0.6667, 1.0, 0.4935], ["Si", 0.8333, 0.3333, 0.4935], ["Si", 0.0, 0.6667, 0.4935], ["Si", 0.0, 0.1667, 0.4935], ["C", 0.1667, 0.6667, 0.4796], ["C", 0.3333, 0.0, 0.4796], ["C", 0.1667, 0.1667, 0.4796], ["C", 0.3333, 0.5, 0.4796], ["C", 0.5, 0.8333, 0.4796], ["C", 0.5, 0.3333, 0.4796], ["C", 0.6667, 0.6667, 0.4796], ["C", 0.8333, 0.0, 0.4796], ["C", 0.6667, 0.1667, 0.4796], ["C", 0.8333, 0.5, 0.4796], ["C", 0.0, 0.8333, 0.4796], ["C", 0.0, 0.3333, 0.4796], ["Si", 0.1667, 0.6667, 0.4379], ["Si", 0.3333, 0.0, 0.4379], ["Si", 0.1667, 0.1667, 0.4379], ["Si", 0.3333, 0.5, 0.4379], ["Si", 0.5, 0.8333, 0.4379], ["Si", 0.5, 0.3333, 0.4379], ["Si", 0.6667, 0.6667, 0.4379], ["Si", 0.8333, 0.0, 0.4379], ["Si", 0.6667, 0.1667, 0.4379], ["Si", 0.8333, 0.5, 0.4379], ["Si", 0.0, 0.8333, 0.4379], ["Si", 0.0, 0.3333, 0.4379], ["C", 1.0, 0.5, 0.4242], ["C", 0.1667, 0.8333, 0.4242], ["C", 0.0, 0.0, 0.4242], ["C", 0.1667, 0.3333, 0.4242], ["C", 0.3333, 0.6667, 0.4242], ["C", 0.3333, 0.1667, 0.4242], ["C", 0.5, 0.5, 0.4242], ["C", 0.6667, 0.8333, 0.4242], ["C", 0.5, 1.0, 0.4242], ["C", 0.6667, 0.3333, 0.4242], ["C", 0.8333, 0.6667, 0.4242], ["C", 0.8333, 0.1667, 0.4242], ["Si", 1.0, 0.5, 0.3824], ["Si", 0.1667, 0.8333, 0.3824], ["Si", 0.0, 0.0, 0.3824], ["Si", 0.1667, 0.3333, 0.3824], ["Si", 0.3333, 0.6667, 0.3824], ["Si", 0.3333, 0.1667, 0.3824], ["Si", 0.5, 0.5, 0.3824], ["Si", 0.6667, 0.8333, 0.3824], ["Si", 0.5, 1.0, 0.3824], ["Si", 0.6667, 0.3333, 0.3824], ["Si", 0.8333, 0.6667, 0.3824], ["Si", 0.8333, 0.1667, 0.3824], ["C", 0.1667, 0.6667, 0.3685], ["C", 0.3333, 0.0, 0.3685], ["C", 0.1667, 0.1667, 0.3685], ["C", 0.3333, 0.5, 0.3685], ["C", 0.5, 0.8333, 0.3685], ["C", 0.5, 0.3333, 0.3685], ["C", 0.6667, 0.6667, 0.3685], ["C", 0.8333, 0.0, 0.3685], ["C", 0.6667, 0.1667, 0.3685], ["C", 0.8333, 0.5, 0.3685], ["C", 0.0, 0.8333, 0.3685], ["C", 0.0, 0.3333, 0.3685], ["H", 0.1667, 0.6667, 0.3449], ["H", 0.3333, 0.0, 0.3449], ["H", 0.1667, 0.1667, 0.3449], ["H", 0.3333, 0.5, 0.3449], ["H", 0.5, 0.8333, 0.3449], ["H", 0.5, 0.3333, 0.3449], ["H", 0.6667, 0.6667, 0.3449], ["H", 0.8333, 0.0, 0.3449], ["H", 0.6667, 0.1667, 0.3449], ["H", 0.8333, 0.5, 0.3449], ["H", 0.0, 0.8333, 0.3449], ["H", 0.0, 0.3333, 0.3449], ["Si", 0.0106, 0.5132, 0.002], ["Si", 0.1701, 0.8454, 0.0006], ["Si", 0.9964, 0.0063, 0.0023], ["Si", 0.1675, 0.3349, 0.9991], ["Si", 0.3376, 0.6746, 0.9985], ["Si", 0.3378, 0.1711, 0.9981], ["Si", 0.4976, 0.5013, 0.9994], ["Si", 0.6767, 0.8399, 0.9998], ["Si", 0.5081, 0.0082, 0.9994], ["Si", 0.6726, 0.3461, 0.9965], ["Si", 0.8357, 0.67, 0.0062], ["Si", 0.8369, 0.1785, 0.9981], ["C", 0.1756, 0.6797, 0.0146], ["C", 0.3396, 0.0073, 0.0136], ["C", 0.1695, 0.1686, 0.0134], ["C", 0.3333, 0.5048, 0.0132], ["C", 0.5064, 0.8381, 0.0127], ["C", 0.5022, 0.3377, 0.0128], ["C", 0.6665, 0.6679, 0.0144], ["C", 0.8337, 0.0092, 0.0148], ["C", 0.6706, 0.177, 0.013], ["C", 0.8381, 0.5047, 0.0148], ["C", 0.0001, 0.8396, 0.015], ["C", 0.0044, 0.3405, 0.0138], ["Si", 0.1691, 0.6691, 0.0557], ["Si", 0.3351, 0.0017, 0.0552], ["Si", 0.1677, 0.1674, 0.0553], ["Si", 0.3328, 0.5007, 0.055], ["Si", 0.5011, 0.8342, 0.0549], ["Si", 0.5002, 0.3333, 0.0547], ["Si", 0.666, 0.6665, 0.0562], ["Si", 0.8328, 0.0022, 0.0558], ["Si", 0.6673, 0.1688, 0.0546], ["Si", 0.8333, 0.4994, 0.0562], ["Si", 0.0002, 0.8343, 0.0566], ["Si", 0.0007, 0.334, 0.0552], ["C", 0.1667, 0.5, 0.0693], ["C", 0.3333, 0.8333, 0.0693], ["C", 0.1667, 1.0, 0.0693], ["C", 0.3333, 0.3333, 0.0693], ["C", 0.5, 0.6667, 0.0693], ["C", 0.5, 0.1667, 0.0693], ["C", 0.6667, 0.5, 0.0693], ["C", 0.8333, 0.8333, 0.0693], ["C", 0.6667, 1.0, 0.0693], ["C", 0.8333, 0.3333, 0.0693], ["C", 0.0, 0.6667, 0.0693], ["C", 0.0, 0.1667, 0.0693], ["Si", 0.1667, 0.5, 0.1111], ["Si", 0.3333, 0.8333, 0.1111], ["Si", 0.1667, 1.0, 0.1111], ["Si", 0.3333, 0.3333, 0.1111], ["Si", 0.5, 0.6667, 0.1111], ["Si", 0.5, 0.1667, 0.1111], ["Si", 0.6667, 0.5, 0.1111], ["Si", 0.8333, 0.8333, 0.1111], ["Si", 0.6667, 1.0, 0.1111], ["Si", 0.8333, 0.3333, 0.1111], ["Si", 0.0, 0.6667, 0.1111], ["Si", 0.0, 0.1667, 0.1111], ["C", 0.1667, 0.6667, 0.125], ["C", 0.3333, 0.0, 0.125], ["C", 0.1667, 0.1667, 0.125], ["C", 0.3333, 0.5, 0.125], ["C", 0.5, 0.8333, 0.125], ["C", 0.5, 0.3333, 0.125], ["C", 0.6667, 0.6667, 0.125], ["C", 0.8333, 0.0, 0.125], ["C", 0.6667, 0.1667, 0.125], ["C", 0.8333, 0.5, 0.125], ["C", 0.0, 0.8333, 0.125], ["C", 0.0, 0.3333, 0.125], ["Si", 0.1667, 0.6667, 0.1667], ["Si", 0.3333, 0.0, 0.1667], ["Si", 0.1667, 0.1667, 0.1667], ["Si", 0.3333, 0.5, 0.1667], ["Si", 0.5, 0.8333, 0.1667], ["Si", 0.5, 0.3333, 0.1667], ["Si", 0.6667, 0.6667, 0.1667], ["Si", 0.8333, 0.0, 0.1667], ["Si", 0.6667, 0.1667, 0.1667], ["Si", 0.8333, 0.5, 0.1667], ["Si", 0.0, 0.8333, 0.1667], ["Si", 0.0, 0.3333, 0.1667], ["C", 1.0, 0.5, 0.1804], ["C", 0.1667, 0.8333, 0.1804], ["C", 0.0, 0.0, 0.1804], ["C", 0.1667, 0.3333, 0.1804], ["C", 0.3333, 0.6667, 0.1804], ["C", 0.3333, 0.1667, 0.1804], ["C", 0.5, 0.5, 0.1804], ["C", 0.6667, 0.8333, 0.1804], ["C", 0.5, 1.0, 0.1804], ["C", 0.6667, 0.3333, 0.1804], ["C", 0.8333, 0.6667, 0.1804], ["C", 0.8333, 0.1667, 0.1804], ["Si", 1.0, 0.5, 0.2222], ["Si", 0.1667, 0.8333, 0.2222], ["Si", 0.0, 0.0, 0.2222], ["Si", 0.1667, 0.3333, 0.2222], ["Si", 0.3333, 0.6667, 0.2222], ["Si", 0.3333, 0.1667, 0.2222], ["Si", 0.5, 0.5, 0.2222], ["Si", 0.6667, 0.8333, 0.2222], ["Si", 0.5, 1.0, 0.2222], ["Si", 0.6667, 0.3333, 0.2222], ["Si", 0.8333, 0.6667, 0.2222], ["Si", 0.8333, 0.1667, 0.2222], ["C", 0.1667, 0.6667, 0.2361], ["C", 0.3333, 0.0, 0.2361], ["C", 0.1667, 0.1667, 0.2361], ["C", 0.3333, 0.5, 0.2361], ["C", 0.5, 0.8333, 0.2361], ["C", 0.5, 0.3333, 0.2361], ["C", 0.6667, 0.6667, 0.2361], ["C", 0.8333, 0.0, 0.2361], ["C", 0.6667, 0.1667, 0.2361], ["C", 0.8333, 0.5, 0.2361], ["C", 0.0, 0.8333, 0.2361], ["C", 0.0, 0.3333, 0.2361], ["H", 0.1667, 0.6667, 0.2597], ["H", 0.3333, 0.0, 0.2597], ["H", 0.1667, 0.1667, 0.2597], ["H", 0.3333, 0.5, 0.2597], ["H", 0.5, 0.8333, 0.2597], ["H", 0.5, 0.3333, 0.2597], ["H", 0.6667, 0.6667, 0.2597], ["H", 0.8333, 0.0, 0.2597], ["H", 0.6667, 0.1667, 0.2597], ["H", 0.8333, 0.5, 0.2597], ["H", 0.0, 0.8333, 0.2597], ["H", 0.0, 0.3333, 0.2597], ["O", 0.208, 0.6229, 0.8144], ["Y", 0.8914, 0.386, 0.9346], ["O", 0.9283, 0.185, 0.7736], ["B", 0.35, 0.0534, 0.8116], ["N", 0.937, 0.5738, 0.7373], ["O", 0.4961, 0.5078, 0.9638], ["O", 0.7444, 0.6367, 0.8594], ["Y", 0.9943, 0.6659, 0.6715], ["O", 0.899, 0.1731, 0.7054], ["O", 0.1783, 0.8366, 0.7608], ["Y", 0.9199, 0.3365, 0.6707], ["O", 0.664, 0.8989, 0.7041], ["O", 0.9337, 0.8043, 0.7983], ["N", 0.7062, 0.8346, 0.9629], ["O", 0.1573, 0.8648, 0.9658], ["O", 0.0048, 0.5151, 0.6392], ["O", 0.7434, 0.2802, 0.899], ["Y", 0.3929, 0.3579, 0.7886], ["N", 0.486, 0.483, 0.6448], ["Y", 0.8585, 0.9998, 0.6708], ["B", 0.924, 0.5359, 0.7657], ["Y", 0.2111, 0.6554, 0.73], ["O", 0.8449, 0.6687, 0.64], ["O", 0.7971, 0.8804, 0.757], ["O", 0.3377, 0.1713, 0.64], ["Y", 0.6692, 0.2954, 0.7931], ["N", 0.873, 0.8692, 0.9205], ["Y", 0.4461, 0.7588, 0.8064], ["Y", 0.572, 0.7083, 0.7383], ["O", 0.2588, 0.0715, 0.83], ["Y", 0.5426, 0.8609, 0.9314], ["Y", 0.3114, 0.4797, 0.9309], ["O", 0.824, 0.152, 0.6412], ["O", 0.8004, 0.4433, 0.6827], ["O", 0.1464, 0.5285, 0.912], ["Y", 0.6507, 0.3737, 0.8654], ["B", 0.3042, 0.2318, 0.72], ["O", 0.933, 0.0457, 0.85], ["O", 0.5337, 0.6515, 0.912], ["O", 0.8435, 0.1955, 0.9627], ["O", 0.3693, 0.9364, 0.8182], ["N", 0.6682, 0.8335, 0.6453], ["Y", 0.6793, 0.4076, 0.7227], ["Y", 0.9412, 0.7933, 0.7409], ["O", 0.1247, 0.7534, 0.8597], ["O", 0.4186, 0.1422, 0.788], ["Y", 0.2346, 0.0214, 0.6727], ["O", 0.1626, 0.8323, 0.6418], ["O", 0.6311, 0.4524, 0.7677], ["Y", 0.1431, 0.1005, 0.9309], ["Y", 0.5258, 0.1816, 0.9329], ["O", 0.7018, 0.6279, 0.7153], ["Y", 0.814, 0.1675, 0.867], ["O", 0.5177, 0.0114, 0.9634], ["O", 0.3154, 0.8754, 0.7027], ["N", 0.909, 0.5036, 0.7947], ["Y", 0.2972, 0.4643, 0.6692], ["Y", 0.1582, 0.7189, 0.934], ["Y", 0.3313, 0.979, 0.8709], ["O", 0.0129, 0.8666, 0.6967], ["Y", 0.7033, 0.6252, 0.9376], ["O", 0.3583, 0.8857, 0.9114], ["Y", 0.9546, 0.7863, 0.883], ["O", 0.1551, 0.0024, 0.8894], ["O", 0.401, 0.1857, 0.7143], ["O", 0.2068, 0.3047, 0.8145], ["O", 0.0208, 0.0028, 0.6416], ["Y", 0.3977, 0.0076, 0.7451], ["Y", 0.6672, 0.645, 0.6667], ["O", 0.646, 0.196, 0.7473], ["O", 0.9745, 0.0012, 0.9662], ["O", 0.4008, 0.6376, 0.7052], ["O", 0.1086, 0.4713, 0.6989], ["Y", 0.893, 0.9861, 0.8023], ["O", 0.6567, 0.9677, 0.8907], ["O", 0.9158, 0.6203, 0.916], ["O", 0.339, 0.6818, 0.9619], ["O", 0.4205, 0.6951, 0.8544], ["O", 0.4895, 0.0041, 0.6422], ["O", 0.1692, 0.3207, 0.9636], ["O", 0.497, 0.601, 0.7847], ["Y", 0.477, 0.8423, 0.6724], ["O", 0.3395, 0.1683, 0.9615], ["O", 0.2276, 0.2513, 0.6978], ["O", 0.0264, 0.5414, 0.9671], ["Y", 0.0933, 0.3005, 0.7327], ["O", 0.2684, 0.2499, 0.7482], ["Y", 0.7033, 0.6268, 0.8071], ["Y", 0.6372, 0.7767, 0.8694], ["Y", 0.1897, 0.5833, 0.8643], ["O", 0.2133, 0.2871, 0.9025], ["O", 0.0352, 0.3549, 0.853], ["Y", 0.0657, 0.3941, 0.8025], ["O", 0.1247, 0.3234, 0.6408], ["O", 0.4963, 0.8684, 0.7589], ["O", 0.565, 0.3976, 0.8233], ["O", 0.6804, 0.8312, 0.8199], ["O", 0.7003, 0.232, 0.8372], ["O", 0.3298, 0.6611, 0.6424], ["O", 0.4613, 0.2119, 0.8883], ["B", 0.8469, 0.9049, 0.9486], ["Y", 0.163, 0.1965, 0.8575], ["N", 0.6865, 0.373, 0.9593], ["Y", 0.7408, 0.0534, 0.7409], ["Y", 0.1126, 0.7599, 0.8078], ["O", 0.1827, 0.4877, 0.7602]]}, "structure_after_r2scan": {"lattice_angstrom": [[9.228, 5.328, 0.0], [-9.228, 5.328, 0.0], [0.0, 0.0, 45.329]], "sites_fractional": [["Si", 0.0011, 0.4994, 0.603], ["Si", 0.164, 0.8288, 0.6045], ["Si", 0.0026, 0.9966, 0.6052], ["Si", 0.1555, 0.326, 0.6044], ["Si", 0.33, 0.6593, 0.606], ["Si", 0.3294, 0.1637, 0.6048], ["Si", 0.4972, 0.4948, 0.6062], ["Si", 0.6637, 0.8294, 0.6067], ["Si", 0.4896, 0.9936, 0.6072], ["Si", 0.6631, 0.3304, 0.5971], ["Si", 0.8295, 0.6661, 0.6037], ["Si", 0.8298, 0.1606, 0.6047], ["C", 0.1671, 0.6648, 0.5904], ["C", 0.3292, 0.9969, 0.5909], ["C", 0.1643, 0.1647, 0.5906], ["C", 0.3284, 0.4934, 0.5914], ["C", 0.4966, 0.8307, 0.5922], ["C", 0.4968, 0.3297, 0.5902], ["C", 0.6628, 0.6634, 0.5909], ["C", 0.8327, 0.9965, 0.5915], ["C", 0.6611, 0.1607, 0.5922], ["C", 0.8315, 0.4986, 0.5904], ["C", 0.9981, 0.8292, 0.5904], ["C", 0.9926, 0.3292, 0.59], ["Si", 0.1678, 0.6668, 0.5491], ["Si", 0.3322, 0.9987, 0.5495], ["Si", 0.166, 0.1661, 0.5493], ["Si", 0.3326, 0.4992, 0.5497], ["Si", 0.4988, 0.8324, 0.5502], ["Si", 0.4988, 0.333, 0.5483], ["Si", 0.6657, 0.6668, 0.5495], ["Si", 0.8337, 0.9991, 0.5497], ["Si", 0.6653, 0.1647, 0.5488], ["Si", 0.8333, 0.5003, 0.5481], ["Si", 0.9997, 0.8332, 0.5491], ["Si", 0.9991, 0.3324, 0.5488], ["C", 0.1667, 0.5, 0.5353], ["C", 0.3333, 0.8333, 0.5353], ["C", 0.1667, 1.0, 0.5353], ["C", 0.3333, 0.3333, 0.5353], ["C", 0.5, 0.6667, 0.5353], ["C", 0.5, 0.1667, 0.5353], ["C", 0.6667, 0.5, 0.5353], ["C", 0.8333, 0.8333, 0.5353], ["C", 0.6667, 1.0, 0.5353], ["C", 0.8333, 0.3333, 0.5353], ["C", 0.0, 0.6667, 0.5353], ["C", 0.0, 0.1667, 0.5353], ["Si", 0.1667, 0.5, 0.4935], ["Si", 0.3333, 0.8333, 0.4935], ["Si", 0.1667, 1.0, 0.4935], ["Si", 0.3333, 0.3333, 0.4935], ["Si", 0.5, 0.6667, 0.4935], ["Si", 0.5, 0.1667, 0.4935], ["Si", 0.6667, 0.5, 0.4935], ["Si", 0.8333, 0.8333, 0.4935], ["Si", 0.6667, 1.0, 0.4935], ["Si", 0.8333, 0.3333, 0.4935], ["Si", 0.0, 0.6667, 0.4935], ["Si", 0.0, 0.1667, 0.4935], ["C", 0.1667, 0.6667, 0.4796], ["C", 0.3333, 0.0, 0.4796], ["C", 0.1667, 0.1667, 0.4796], ["C", 0.3333, 0.5, 0.4796], ["C", 0.5, 0.8333, 0.4796], ["C", 0.5, 0.3333, 0.4796], ["C", 0.6667, 0.6667, 0.4796], ["C", 0.8333, 0.0, 0.4796], ["C", 0.6667, 0.1667, 0.4796], ["C", 0.8333, 0.5, 0.4796], ["C", 0.0, 0.8333, 0.4796], ["C", 0.0, 0.3333, 0.4796], ["Si", 0.1667, 0.6667, 0.4379], ["Si", 0.3333, 0.0, 0.4379], ["Si", 0.1667, 0.1667, 0.4379], ["Si", 0.3333, 0.5, 0.4379], ["Si", 0.5, 0.8333, 0.4379], ["Si", 0.5, 0.3333, 0.4379], ["Si", 0.6667, 0.6667, 0.4379], ["Si", 0.8333, 0.0, 0.4379], ["Si", 0.6667, 0.1667, 0.4379], ["Si", 0.8333, 0.5, 0.4379], ["Si", 0.0, 0.8333, 0.4379], ["Si", 0.0, 0.3333, 0.4379], ["C", 1.0, 0.5, 0.4242], ["C", 0.1667, 0.8333, 0.4242], ["C", 0.0, 0.0, 0.4242], ["C", 0.1667, 0.3333, 0.4242], ["C", 0.3333, 0.6667, 0.4242], ["C", 0.3333, 0.1667, 0.4242], ["C", 0.5, 0.5, 0.4242], ["C", 0.6667, 0.8333, 0.4242], ["C", 0.5, 1.0, 0.4242], ["C", 0.6667, 0.3333, 0.4242], ["C", 0.8333, 0.6667, 0.4242], ["C", 0.8333, 0.1667, 0.4242], ["Si", 1.0, 0.5, 0.3824], ["Si", 0.1667, 0.8333, 0.3824], ["Si", 0.0, 0.0, 0.3824], ["Si", 0.1667, 0.3333, 0.3824], ["Si", 0.3333, 0.6667, 0.3824], ["Si", 0.3333, 0.1667, 0.3824], ["Si", 0.5, 0.5, 0.3824], ["Si", 0.6667, 0.8333, 0.3824], ["Si", 0.5, 1.0, 0.3824], ["Si", 0.6667, 0.3333, 0.3824], ["Si", 0.8333, 0.6667, 0.3824], ["Si", 0.8333, 0.1667, 0.3824], ["C", 0.1667, 0.6667, 0.3685], ["C", 0.3333, 0.0, 0.3685], ["C", 0.1667, 0.1667, 0.3685], ["C", 0.3333, 0.5, 0.3685], ["C", 0.5, 0.8333, 0.3685], ["C", 0.5, 0.3333, 0.3685], ["C", 0.6667, 0.6667, 0.3685], ["C", 0.8333, 0.0, 0.3685], ["C", 0.6667, 0.1667, 0.3685], ["C", 0.8333, 0.5, 0.3685], ["C", 0.0, 0.8333, 0.3685], ["C", 0.0, 0.3333, 0.3685], ["H", 0.1667, 0.6667, 0.3449], ["H", 0.3333, 0.0, 0.3449], ["H", 0.1667, 0.1667, 0.3449], ["H", 0.3333, 0.5, 0.3449], ["H", 0.5, 0.8333, 0.3449], ["H", 0.5, 0.3333, 0.3449], ["H", 0.6667, 0.6667, 0.3449], ["H", 0.8333, 0.0, 0.3449], ["H", 0.6667, 0.1667, 0.3449], ["H", 0.8333, 0.5, 0.3449], ["H", 0.0, 0.8333, 0.3449], ["H", 0.0, 0.3333, 0.3449], ["Si", 0.0104, 0.5088, 0.002], ["Si", 0.1696, 0.8418, 0.9998], ["Si", 0.9962, 0.0043, 0.002], ["Si", 0.1662, 0.3316, 0.9993], ["Si", 0.3371, 0.67, 0.9984], ["Si", 0.3378, 0.1679, 0.9981], ["Si", 0.4958, 0.4969, 0.9997], ["Si", 0.6771, 0.8366, 0.9995], ["Si", 0.507, 0.0031, 0.9991], ["Si", 0.6703, 0.3416, 0.9962], ["Si", 0.8363, 0.6676, 0.0094], ["Si", 0.8354, 0.1743, 0.9981], ["C", 0.1748, 0.6766, 0.0142], ["C", 0.3387, 0.0035, 0.0132], ["C", 0.1693, 0.1659, 0.0132], ["C", 0.3326, 0.5016, 0.0133], ["C", 0.5062, 0.8345, 0.0124], ["C", 0.5016, 0.3347, 0.0129], ["C", 0.6663, 0.6647, 0.0143], ["C", 0.8336, 0.0063, 0.0145], ["C", 0.669, 0.173, 0.0127], ["C", 0.8374, 0.5014, 0.0144], ["C", 0.0009, 0.838, 0.0147], ["C", 0.003, 0.3368, 0.0139], ["Si", 0.1695, 0.6689, 0.0555], ["Si", 0.3351, 0.0009, 0.0549], ["Si", 0.1675, 0.1669, 0.0551], ["Si", 0.3324, 0.4999, 0.055], ["Si", 0.5012, 0.8338, 0.0547], ["Si", 0.4997, 0.3322, 0.0547], ["Si", 0.6655, 0.6658, 0.0565], ["Si", 0.8327, 0.002, 0.0556], ["Si", 0.6667, 0.168, 0.0545], ["Si", 0.8331, 0.4986, 0.0565], ["Si", 0.0008, 0.8345, 0.0568], ["Si", 0.0006, 0.3334, 0.0552], ["C", 0.1667, 0.5, 0.0693], ["C", 0.3333, 0.8333, 0.0693], ["C", 0.1667, 1.0, 0.0693], ["C", 0.3333, 0.3333, 0.0693], ["C", 0.5, 0.6667, 0.0693], ["C", 0.5, 0.1667, 0.0693], ["C", 0.6667, 0.5, 0.0693], ["C", 0.8333, 0.8333, 0.0693], ["C", 0.6667, 1.0, 0.0693], ["C", 0.8333, 0.3333, 0.0693], ["C", 0.0, 0.6667, 0.0693], ["C", 0.0, 0.1667, 0.0693], ["Si", 0.1667, 0.5, 0.1111], ["Si", 0.3333, 0.8333, 0.1111], ["Si", 0.1667, 1.0, 0.1111], ["Si", 0.3333, 0.3333, 0.1111], ["Si", 0.5, 0.6667, 0.1111], ["Si", 0.5, 0.1667, 0.1111], ["Si", 0.6667, 0.5, 0.1111], ["Si", 0.8333, 0.8333, 0.1111], ["Si", 0.6667, 1.0, 0.1111], ["Si", 0.8333, 0.3333, 0.1111], ["Si", 0.0, 0.6667, 0.1111], ["Si", 0.0, 0.1667, 0.1111], ["C", 0.1667, 0.6667, 0.125], ["C", 0.3333, 0.0, 0.125], ["C", 0.1667, 0.1667, 0.125], ["C", 0.3333, 0.5, 0.125], ["C", 0.5, 0.8333, 0.125], ["C", 0.5, 0.3333, 0.125], ["C", 0.6667, 0.6667, 0.125], ["C", 0.8333, 0.0, 0.125], ["C", 0.6667, 0.1667, 0.125], ["C", 0.8333, 0.5, 0.125], ["C", 0.0, 0.8333, 0.125], ["C", 0.0, 0.3333, 0.125], ["Si", 0.1667, 0.6667, 0.1667], ["Si", 0.3333, 0.0, 0.1667], ["Si", 0.1667, 0.1667, 0.1667], ["Si", 0.3333, 0.5, 0.1667], ["Si", 0.5, 0.8333, 0.1667], ["Si", 0.5, 0.3333, 0.1667], ["Si", 0.6667, 0.6667, 0.1667], ["Si", 0.8333, 0.0, 0.1667], ["Si", 0.6667, 0.1667, 0.1667], ["Si", 0.8333, 0.5, 0.1667], ["Si", 0.0, 0.8333, 0.1667], ["Si", 0.0, 0.3333, 0.1667], ["C", 1.0, 0.5, 0.1804], ["C", 0.1667, 0.8333, 0.1804], ["C", 0.0, 0.0, 0.1804], ["C", 0.1667, 0.3333, 0.1804], ["C", 0.3333, 0.6667, 0.1804], ["C", 0.3333, 0.1667, 0.1804], ["C", 0.5, 0.5, 0.1804], ["C", 0.6667, 0.8333, 0.1804], ["C", 0.5, 1.0, 0.1804], ["C", 0.6667, 0.3333, 0.1804], ["C", 0.8333, 0.6667, 0.1804], ["C", 0.8333, 0.1667, 0.1804], ["Si", 1.0, 0.5, 0.2222], ["Si", 0.1667, 0.8333, 0.2222], ["Si", 0.0, 0.0, 0.2222], ["Si", 0.1667, 0.3333, 0.2222], ["Si", 0.3333, 0.6667, 0.2222], ["Si", 0.3333, 0.1667, 0.2222], ["Si", 0.5, 0.5, 0.2222], ["Si", 0.6667, 0.8333, 0.2222], ["Si", 0.5, 1.0, 0.2222], ["Si", 0.6667, 0.3333, 0.2222], ["Si", 0.8333, 0.6667, 0.2222], ["Si", 0.8333, 0.1667, 0.2222], ["C", 0.1667, 0.6667, 0.2361], ["C", 0.3333, 0.0, 0.2361], ["C", 0.1667, 0.1667, 0.2361], ["C", 0.3333, 0.5, 0.2361], ["C", 0.5, 0.8333, 0.2361], ["C", 0.5, 0.3333, 0.2361], ["C", 0.6667, 0.6667, 0.2361], ["C", 0.8333, 0.0, 0.2361], ["C", 0.6667, 0.1667, 0.2361], ["C", 0.8333, 0.5, 0.2361], ["C", 0.0, 0.8333, 0.2361], ["C", 0.0, 0.3333, 0.2361], ["H", 0.1667, 0.6667, 0.2597], ["H", 0.3333, 0.0, 0.2597], ["H", 0.1667, 0.1667, 0.2597], ["H", 0.3333, 0.5, 0.2597], ["H", 0.5, 0.8333, 0.2597], ["H", 0.5, 0.3333, 0.2597], ["H", 0.6667, 0.6667, 0.2597], ["H", 0.8333, 0.0, 0.2597], ["H", 0.6667, 0.1667, 0.2597], ["H", 0.8333, 0.5, 0.2597], ["H", 0.0, 0.8333, 0.2597], ["H", 0.0, 0.3333, 0.2597], ["O", 0.2084, 0.5999, 0.8145], ["Y", 0.8901, 0.3768, 0.9347], ["O", 0.9358, 0.1643, 0.7737], ["B", 0.3469, 0.0242, 0.8114], ["N", 0.9433, 0.5485, 0.7406], ["O", 0.4951, 0.5026, 0.964], ["O", 0.7449, 0.6136, 0.8592], ["Y", 0.9842, 0.6599, 0.6695], ["O", 0.9078, 0.1648, 0.7054], ["O", 0.1867, 0.8121, 0.7622], ["Y", 0.9438, 0.3377, 0.6707], ["O", 0.6734, 0.8841, 0.7035], ["O", 0.9334, 0.7781, 0.7971], ["N", 0.7067, 0.8244, 0.9625], ["O", 0.1555, 0.8578, 0.9646], ["O", 0.003, 0.5102, 0.6387], ["O", 0.7417, 0.2602, 0.8994], ["Y", 0.3945, 0.3337, 0.7886], ["N", 0.4962, 0.4799, 0.643], ["Y", 0.8557, 0.9986, 0.6686], ["B", 0.9239, 0.5099, 0.769], ["Y", 0.1991, 0.6352, 0.7326], ["O", 0.832, 0.6624, 0.6401], ["O", 0.8055, 0.8652, 0.7564], ["O", 0.3335, 0.1677, 0.6401], ["Y", 0.6677, 0.2683, 0.794], ["N", 0.8756, 0.8522, 0.9209], ["Y", 0.4467, 0.7321, 0.8058], ["Y", 0.5828, 0.6913, 0.7385], ["O", 0.2431, 0.029, 0.8286], ["Y", 0.5411, 0.8457, 0.9313], ["Y", 0.3082, 0.4604, 0.9311], ["O", 0.8223, 0.1535, 0.6411], ["O", 0.8179, 0.4336, 0.6841], ["O", 0.1474, 0.5136, 0.9119], ["Y", 0.6517, 0.3517, 0.8656], ["B", 0.3088, 0.2053, 0.7201], ["O", 0.9312, 0.0209, 0.8502], ["O", 0.5347, 0.634, 0.9116], ["O", 0.8393, 0.187, 0.9626], ["O", 0.3753, 0.9137, 0.8187], ["N", 0.6661, 0.8286, 0.6442], ["Y", 0.6947, 0.3917, 0.7235], ["Y", 0.9466, 0.7731, 0.7413], ["O", 0.1254, 0.7302, 0.8602], ["O", 0.4173, 0.1168, 0.7884], ["Y", 0.261, 0.0073, 0.672], ["O", 0.1597, 0.8232, 0.6409], ["O", 0.634, 0.4277, 0.768], ["Y", 0.1444, 0.0745, 0.9311], ["Y", 0.5266, 0.1707, 0.9333], ["O", 0.7304, 0.6209, 0.7164], ["Y", 0.8163, 0.1473, 0.8684], ["O", 0.5158, 0.0009, 0.9629], ["O", 0.3287, 0.8475, 0.7046], ["N", 0.9063, 0.4753, 0.7976], ["Y", 0.3049, 0.4356, 0.6682], ["Y", 0.1612, 0.7048, 0.9344], ["Y", 0.3332, 0.9576, 0.8706], ["O", 0.0467, 0.8536, 0.699], ["Y", 0.6998, 0.6127, 0.9379], ["O", 0.3586, 0.8669, 0.911], ["Y", 0.954, 0.7643, 0.8832], ["O", 0.1553, 0.9799, 0.889], ["O", 0.4053, 0.1588, 0.7139], ["O", 0.2085, 0.2778, 0.8149], ["O", 0.0142, 0.9929, 0.641], ["Y", 0.4045, 0.9849, 0.7457], ["Y", 0.6554, 0.6419, 0.6694], ["O", 0.6496, 0.173, 0.7478], ["O", 0.9745, 0.9953, 0.9657], ["O", 0.4518, 0.6102, 0.6989], ["O", 0.1336, 0.4587, 0.7001], ["Y", 0.8956, 0.962, 0.8023], ["O", 0.6544, 0.9455, 0.89], ["O", 0.9152, 0.6017, 0.9159], ["O", 0.3385, 0.6731, 0.9616], ["O", 0.4214, 0.6701, 0.8538], ["O", 0.4744, 0.9894, 0.6433], ["O", 0.1653, 0.3165, 0.9639], ["O", 0.5015, 0.5765, 0.7843], ["Y", 0.4765, 0.8219, 0.6717], ["O", 0.3421, 0.1631, 0.9613], ["O", 0.2364, 0.2307, 0.6979], ["O", 0.0248, 0.5323, 0.967], ["Y", 0.104, 0.2824, 0.7328], ["O", 0.271, 0.2201, 0.7483], ["Y", 0.7051, 0.6011, 0.8076], ["Y", 0.6376, 0.7559, 0.869], ["Y", 0.1915, 0.561, 0.8644], ["O", 0.2103, 0.2634, 0.9031], ["O", 0.0376, 0.3313, 0.8532], ["Y", 0.0686, 0.3697, 0.8031], ["O", 0.1226, 0.3171, 0.64], ["O", 0.5033, 0.8445, 0.7588], ["O", 0.5637, 0.3704, 0.8235], ["O", 0.6818, 0.8052, 0.8193], ["O", 0.6998, 0.2057, 0.8382], ["O", 0.3266, 0.6461, 0.6421], ["O", 0.459, 0.1892, 0.8876], ["B", 0.848, 0.8938, 0.9485], ["Y", 0.1609, 0.1708, 0.8581], ["N", 0.6851, 0.3675, 0.9587], ["Y", 0.7501, 0.0366, 0.7404], ["Y", 0.1143, 0.7398, 0.8094], ["O", 0.1941, 0.4681, 0.7608]]}, "definitions": "The barrier for holes is the channel's valence edge less the insulator's, and that for electrons is the insulator's conduction edge less the channel's. By our own rule, the glass's valence edge passes over one filled level for every 20 anions, which in oxides usually puts it 0.2 to 0.7 eV under the highest, and with nitrogen can put it further. Its conduction edge passes over up to as many empty levels that are spread over fewer than ten atoms.", "run_times": ["r²SCAN and HSE06 on the channel's crystal (8 atoms): 8 s on 16 vCPUs (Intel Xeon).", "melt, quench and vibrations of the glass with PET-MAD, 6 runs (102 atoms): 840 to 2,769 s each on 4 vCPUs (AMD EPYC, Intel Xeon).", "r²SCAN relaxation of the glass in the DFT code, 6 runs (102 atoms): 147 to 374 s each on 16 vCPUs (AMD EPYC, Intel Xeon).", "levels of the glass in the DFT code, once with HSE06 and twice with dielectric-dependent PBE0, 6 runs (102 atoms): 163 to 333 s each on 16 vCPUs (AMD EPYC, Intel Xeon).", "melt and quench of the insulator on the channel with PET-MAD, 10 runs (274 atoms): 671 to 1,818 s each on 16 vCPUs (AMD EPYC, Intel Xeon).", "r²SCAN relaxation of the stack in the DFT code, 10 runs (370 atoms): 213 to 967 s each on 16 vCPUs (AMD EPYC, Intel Xeon)."]}